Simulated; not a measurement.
{"material": "amorphous SiO₂/largely crystalline HfO₂ with an oxide layer of 75% La and 25% Dy", "family": "dipole layers between amorphous silica and largely crystalline hafnia", "design": {"dopant": "La", "codopant": "Dy", "share": 25}, "added_cations_1e14_per_cm2": {"Dy": 1.81, "La": 5.44}, "method": "Learned potentials made this structure. NEP89 quenched the two films, and PET-MAD relaxed them, and then, with every mass set to 25 u, melted the middle of the stack at 5000 K, held it at 3200 K for 4.5 ps, cooled it to 1400 K in 9 ps and then to 100 K, and relaxed it. r²SCAN in our DFT code at 500 eV (PAW, Γ point, dipole correction) then relaxed it for up to 12 steps, towards 0.12 eV/Å. Atoms tagged 0 stayed where the potentials put them, and those tagged 2 moved as one body. The undoped stacks' and crystalline oxides' values were calculated beforehand in our DFT code, with the same PAW files. A threshold shift is the vacuum step of a blank, which is the same stack with a layer of HfO₂, less this stack's. The learned potential is poor for open 4f shells, so it melted Y in place of Dy, and only the DFT relaxation tells the two apart. There Dy is trivalent, with its 4f electrons held in the core, so their levels are left out of the gap.", "check_against_measurements": "This method missed its check: for six elements, differences between mean shifts were 0.32 V off, where 0.25 was allowed and predicting no change gives 0.44. That supports a large change's direction, and not its size. The other quantities are unchecked. Measured with Dy alone, in other stacks: about −0.25 V from a 1 nm cap, of which an unknown share reached the interface (Van Elshocht et al., Journal of Vacuum Science and Technology B 27, 209, 2009).", "limits": "There is no silicon channel, gate metal or fixed charge, and the layer was put at the interface by hand. The potentials have no explicit long-range electrostatics. PET-MAD's energies favour large dipoles more than r²SCAN's do, so it probably exaggerates differences between layers. The slab's free faces can set its gap. The melt's height is fixed by an assumed volume for each oxide, which the added thickness mostly repeats.", "note": "This is one small glass. Its step scatters from glass to glass by 0.6 to 1.2 V, depending on the layer, so only the mean of many is a prediction. A state's shares are as our DFT code divides it among the atoms, and another division would give other shares.", "caution": "Some of these results are doubtful; see the notes after them.", "zero_of_the_shifts": "The blank only adds HfO₂ to HfO₂, which should shift nothing, yet its vacuum step lies 0.26 ± 0.05 V from that of the stack with no layer, for an unknown cause. So the zero of these shifts is unsure by about that much, and those from the blank were mostly more negative than the measured ones.", "threshold_shift_of_all_cells_V": {"mean": -0.62, "standard_error": 0.06, "cells": 127, "mean_from_the_stack_with_no_layer": -0.359}, "r2SCAN": {"vacuum_step_hafnia_less_silica_eV": -1.039, "slab_gap_eV": 4.368, "highest_filled_state_shares": {"O": 0.96, "Si": 0.01, "Hf": 0.02, "La": 0.01, "Dy": 0.0}, "lowest_empty_state_shares": {"O": 0.39, "Si": 0.0, "Hf": 0.61, "La": 0.0, "Dy": 0.0}, "threshold_shift_V": 0.088, "largest_force_left_eV_per_angstrom": 0.086, "dopants": {"Dy": {"effective_coordination_number": 5.2, "oxygen_bond_angstrom": 2.271, "share_of_its_oxygens_on_Si": 0.9, "share_of_its_oxygens_on_Hf": 0.1}, "La": {"effective_coordination_number": 5.39, "oxygen_bond_angstrom": 2.407, "share_of_its_oxygens_on_Si": 0.66, "share_of_its_oxygens_on_Hf": 0.41}}, "Si_O_Si_bridges": 36, "oxygens_on_one_Si": 24, "O_O_bonds": 0}, "structure_from_the_learned_potentials": {"cell_angstrom": [10.5, 10.5, 29.0], "elements": "O O O O Si O O Si O O O Si O O Si O O Si O O O O O O O O O O Si O Si O Si O O Si O Si O O O O Si O Si O O Si O O Si Si Si O O Si O O O O O Si Si O Si Si O Si Si Si O O O O O O O O O O Hf Hf Hf Hf Hf O Hf O O Hf Hf O O O O O O O O Hf O O O Hf Hf O Hf O O Hf Hf O Hf O O Hf O O O O O O Hf O O Hf Hf Hf O O Hf Hf Hf O Hf O O O O O O O O O O La O O O La O O O Dy La La O O O La Dy O La O", "tags": "01000010101100001000110010110110011101110110101010101000111111100011011021212121222121112212122222112212122111122221211112211211211122221111122111111111111111111111", "positions_angstrom": [[1.927, 1.31, 7.442], [3.642, 0.922, 11.311], [3.949, 4.829, 5.67], [0.362, 1.265, 5.321], [1.901, 1.433, 5.809], [4.692, 8.739, 5.186], [4.55, 7.923, 9.26], [2.369, 4.428, 5.8], [6.307, 5.159, 9.867], [0.579, 6.617, 7.244], [6.877, 6.748, 11.745], [4.723, 4.717, 14.601], [9.398, 4.539, 7.022], [5.057, 4.369, 7.871], [8.849, 8.543, 5.866], [2.846, 0.21, 5.294], [1.788, 8.597, 11.112], [0.757, 1.27, 8.558], [10.086, 7.746, 5.145], [2.122, 8.178, 5.665], [0.786, 4.78, 15.193], [8.65, 6.323, 9.529], [7.41, 8.107, 5.233], [7.438, 3.297, 8.247], [5.486, 2.574, 9.975], [5.612, 6.641, 6.48], [5.72, 5.649, 13.664], [3.843, 3.71, 13.751], [5.364, 5.053, 6.44], [0.696, 2.562, 9.529], [3.174, 2.398, 17.406], [6.166, 9.104, 7.304], [8.04, 3.655, 6.77], [5.831, 3.935, 15.569], [2.42, 4.291, 10.684], [8.73, 7.92, 9.035], [9.86, 1.13, 7.754], [1.085, 3.301, 15.802], [2.568, 3.599, 16.515], [0.378, 5.146, 9.364], [2.357, 2.89, 5.247], [6.091, 0.572, 11.862], [7.134, 6.528, 10.168], [6.804, 4.389, 5.959], [0.846, 3.947, 10.395], [1.598, 4.3, 7.256], [2.591, 9.095, 16.354], [5.981, 8.136, 5.997], [0.97, 2.322, 14.511], [1.528, 5.65, 5.046], [5.173, 1.033, 10.631], [9.491, 1.085, 6.166], [6.07, 3.765, 9.032], [8.904, 10.156, 5.715], [3.611, 9.394, 7.492], [0.962, 7.053, 5.727], [2.466, 2.281, 18.894], [9.842, 8.66, 9.929], [7.156, 8.08, 9.531], [1.079, 10.47, 9.426], [4.05, 6.844, 11.877], [2.851, 10.36, 15.372], [5.492, 6.898, 12.633], [8.875, 8.168, 7.44], [4.966, 9.235, 8.383], [0.256, 5.11, 7.76], [8.074, 0.083, 18.34], [9.104, 8.06, 15.279], [3.306, 9.262, 5.893], [0.53, 9.559, 10.651], [5.214, 0.042, 9.32], [8.444, 2.309, 5.946], [2.555, 6.535, 23.892], [2.623, 0.192, 20.315], [2.551, 1.286, 23.895], [1.761, 10.242, 14.129], [6.053, 8.976, 23.951], [9.487, 7.893, 19.872], [4.3, 1.326, 21.941], [7.65, 5.362, 18.292], [9.554, 5.164, 22.421], [4.304, 2.579, 23.525], [0.804, 7.828, 23.522], [9.487, 4.129, 18.078], [7.802, 7.828, 23.522], [4.698, 2.531, 18.014], [7.323, 2.623, 15.955], [9.601, 0.185, 20.313], [7.802, 1.328, 21.94], [0.804, 2.578, 23.523], [9.734, 9.32, 18.506], [2.554, 8.976, 23.954], [7.965, 6.916, 15.014], [0.805, 4.05, 22.134], [0.799, 1.327, 21.939], [2.554, 3.727, 23.952], [9.552, 6.532, 23.893], [7.801, 6.578, 21.938], [0.85, 0.032, 18.364], [0.825, 1.413, 19.802], [6.052, 6.535, 23.893], [9.554, 3.724, 23.946], [9.707, 2.657, 19.583], [2.556, 10.414, 22.426], [6.047, 4.053, 18.791], [6.053, 1.286, 23.895], [6.053, 5.164, 22.422], [0.155, 2.806, 17.04], [9.511, 5.371, 20.239], [0.767, 6.603, 19.768], [4.45, 1.303, 19.828], [7.803, 9.301, 22.135], [6.053, 10.415, 22.425], [9.554, 8.972, 23.946], [6.054, 3.726, 23.949], [7.896, 1.478, 19.804], [4.301, 6.576, 21.936], [6.022, 5.547, 20.324], [6.057, 8.827, 16.134], [4.368, 10.358, 18.393], [0.927, 7.985, 18.185], [4.303, 4.049, 22.135], [4.303, 7.826, 23.523], [8.237, 1.817, 14.412], [4.165, 10.446, 14.41], [7.804, 2.579, 23.523], [6.239, 9.836, 17.768], [4.038, 6.498, 19.745], [4.303, 9.299, 22.136], [6.065, 2.683, 20.217], [2.627, 9.191, 18.554], [7.822, 6.691, 19.839], [9.555, 10.414, 22.423], [0.807, 9.3, 22.136], [2.554, 5.164, 22.422], [7.803, 4.051, 22.134], [6.149, 0.185, 20.204], [8.671, 4.219, 16.088], [4.618, 5.249, 18.221], [2.894, 1.135, 16.422], [0.495, 5.446, 18.078], [9.554, 1.282, 23.895], [0.802, 6.575, 21.938], [5.402, 8.378, 13.257], [2.471, 5.356, 20.246], [2.886, 6.665, 9.993], [8.87, 9.406, 14.394], [10.463, 7.243, 14.874], [3.969, 5.871, 15.46], [1.867, 6.633, 16.289], [7.605, 2.78, 18.078], [6.425, 0.89, 16.37], [9.073, 8.514, 16.835], [10.161, 0.591, 13.841], [6.029, 6.674, 16.541], [6.548, 10.286, 14.133], [2.494, 7.9, 20.137], [0.182, 3.82, 11.851], [3.895, 7.645, 18.077], [2.437, 2.658, 12.517], [3.484, 9.444, 12.499], [6.74, 7.996, 18.757], [9.337, 5.19, 14.137], [0.018, 0.014, 11.833]]}, "structure_after_r2SCAN": {"cell_angstrom": [10.5, 10.5, 29.0], "elements": "O O O O Si O O Si O O O Si O O Si O O Si O O O O O O O O O O Si O Si O Si O O Si O Si O O O O Si O Si O O Si O O Si Si Si O O Si O O O O O Si Si O Si Si O Si Si Si O O O O O O O O O O Hf Hf Hf Hf Hf O Hf O O Hf Hf O O O O O O O O Hf O O O Hf Hf O Hf O O Hf Hf O Hf O O Hf O O O O O O Hf O O Hf Hf Hf O O Hf Hf Hf O Hf O O O O O O O O O O La O O O La O O O Dy La La O O O La Dy O La O", "tags": "01000010101100001000110010110110011101110110101010101000111111100011011021212121222121112212122222112212122111122221211112211211211122221111122111111111111111111111", "positions_angstrom": [[1.927, 1.31, 7.442], [3.605, 1.032, 11.099], [3.949, 4.829, 5.67], [0.362, 1.265, 5.321], [1.901, 1.433, 5.809], [4.692, 8.739, 5.186], [4.638, 8.014, 9.381], [2.369, 4.428, 5.8], [6.356, 5.208, 9.788], [0.579, 6.617, 7.244], [7.147, 6.615, 11.715], [5.092, 4.501, 14.489], [9.398, 4.539, 7.022], [5.057, 4.369, 7.871], [8.849, 8.543, 5.866], [2.846, 0.21, 5.294], [2.013, 8.562, 11.009], [0.757, 1.27, 8.558], [10.086, 7.746, 5.145], [2.122, 8.178, 5.665], [1.172, 4.58, 14.864], [8.722, 6.266, 9.389], [7.41, 8.107, 5.233], [7.438, 3.297, 8.247], [5.543, 2.62, 9.997], [5.612, 6.641, 6.48], [6.102, 5.504, 13.638], [4.374, 3.43, 13.575], [5.364, 5.053, 6.44], [0.662, 2.527, 9.559], [3.524, 2.232, 17.152], [6.166, 9.104, 7.304], [8.04, 3.655, 6.77], [6.199, 3.778, 15.501], [2.433, 4.236, 10.618], [8.842, 7.89, 9.02], [9.86, 1.13, 7.754], [1.431, 3.141, 15.574], [2.932, 3.422, 16.242], [0.405, 5.127, 9.355], [2.357, 2.89, 5.247], [5.902, 0.324, 11.702], [7.267, 6.508, 10.121], [6.804, 4.389, 5.959], [0.853, 3.927, 10.371], [1.598, 4.3, 7.256], [3.018, 8.892, 16.105], [5.981, 8.136, 5.997], [1.286, 2.129, 14.313], [1.528, 5.65, 5.046], [5.145, 1.058, 10.482], [9.491, 1.085, 6.166], [6.094, 3.796, 9.02], [8.904, 10.156, 5.715], [3.611, 9.394, 7.492], [0.962, 7.053, 5.727], [2.854, 2.116, 18.655], [10.042, 8.504, 9.886], [7.307, 8.098, 9.602], [1.135, 10.424, 9.33], [4.368, 6.27, 11.743], [3.195, 10.2, 15.166], [5.716, 6.667, 12.545], [8.875, 8.168, 7.44], [4.966, 9.235, 8.383], [0.256, 5.11, 7.76], [8.493, -0.135, 18.025], [9.46, 7.85, 14.963], [3.306, 9.262, 5.893], [0.714, 9.465, 10.558], [5.216, 0.155, 9.137], [8.444, 2.309, 5.946], [2.972, 6.299, 23.568], [3.027, -0.036, 19.994], [2.968, 1.05, 23.57], [2.105, 10.077, 13.931], [6.469, 8.739, 23.626], [9.928, 7.645, 19.57], [4.716, 1.089, 21.616], [8.038, 5.154, 17.966], [9.97, 4.928, 22.096], [4.72, 2.342, 23.2], [1.221, 7.591, 23.198], [9.865, 3.928, 17.832], [8.218, 7.592, 23.198], [5.06, 2.352, 17.718], [7.698, 2.42, 15.706], [10.006, -0.054, 20.002], [8.219, 1.092, 21.615], [1.22, 2.341, 23.199], [10.144, 9.094, 18.215], [2.97, 8.739, 23.63], [8.317, 6.714, 14.784], [1.221, 3.813, 21.81], [1.216, 1.09, 21.614], [2.97, 3.49, 23.628], [9.968, 6.296, 23.568], [8.217, 6.341, 21.613], [1.244, -0.181, 18.056], [1.213, 1.194, 19.486], [6.468, 6.298, 23.568], [9.97, 3.487, 23.621], [10.091, 2.428, 19.318], [2.972, 10.178, 22.101], [6.428, 3.841, 18.465], [6.469, 1.049, 23.57], [6.469, 4.928, 22.097], [0.557, 2.61, 16.828], [9.919, 5.117, 19.9], [1.193, 6.373, 19.439], [4.841, 1.121, 19.513], [8.219, 9.064, 21.81], [6.47, 10.178, 22.1], [9.97, 8.736, 23.621], [6.47, 3.49, 23.625], [8.303, 1.253, 19.489], [4.717, 6.339, 21.611], [6.446, 5.329, 20.006], [6.454, 8.652, 15.854], [4.758, 10.225, 18.071], [1.376, 7.776, 17.9], [4.719, 3.812, 21.811], [4.719, 7.59, 23.198], [8.53, 1.574, 14.139], [4.507, 10.381, 14.231], [8.22, 2.342, 23.199], [6.627, 9.634, 17.511], [4.464, 6.29, 19.456], [4.72, 9.062, 21.811], [6.459, 2.477, 19.904], [3.066, 8.99, 18.285], [8.25, 6.461, 19.517], [9.971, 10.177, 22.098], [1.223, 9.064, 21.812], [2.97, 4.927, 22.098], [8.219, 3.814, 21.809], [6.548, -0.036, 19.868], [9.082, 3.943, 15.822], [4.987, 5.051, 17.948], [3.174, 0.95, 16.225], [0.87, 5.258, 17.737], [9.97, 1.045, 23.571], [1.219, 6.338, 21.614], [5.47, 8.181, 13.031], [2.883, 5.129, 19.932], [3.043, 6.563, 10.026], [9.141, 9.192, 14.109], [10.813, 7.078, 14.467], [4.25, 5.644, 15.266], [2.142, 6.497, 15.929], [8.011, 2.557, 17.806], [6.811, 0.686, 16.131], [9.578, 8.315, 16.508], [10.47, 0.386, 13.73], [6.39, 6.494, 16.296], [6.848, 10.068, 13.928], [2.906, 7.669, 19.837], [0.167, 3.904, 11.815], [4.496, 7.565, 17.888], [2.68, 2.729, 12.442], [3.807, 9.563, 12.284], [7.252, 7.808, 18.447], [9.638, 4.976, 13.812], [0.166, -0.089, 11.72]]}, "notes_on_the_results": {"known_limit": "Where our DFT code holds a lanthanide's 4f shell in the core, it uses pslibrary's PAW files with an added f projector. That projector was set by agreement with VASP, so a repeat in VASP isn't wholly independent. "}, "run_times": ["melt and quench of 2 cells with the learned potential PET-MAD, 64 runs (164 atoms): 2,838 to 6,521 s each on 4 vCPUs (AMD EPYC, Intel Xeon).", "r²SCAN relaxation in our DFT code, 127 runs (164 atoms): 148 to 838 s each on 16 vCPUs (AMD EPYC, Intel Xeon).", "HSE06 single point in our DFT code, 4 runs (164 atoms): 502 to 893 s each on 16 vCPUs (AMD EPYC, Intel Xeon)."]}